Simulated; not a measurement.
{"formula": "YbB6", "space_group": "Pm-3m", "property": "the band gap in LAK, TASK, mTASK or HLE17, semilocal stand-ins for a hybrid", "method": {"name": "a meta-GGA made for gaps, starting from the crystal as relaxed in r²SCAN", "program": "VASP 6.6.1", "settings": {"functional": "mTASK"}, "in_general": "Each meta-GGA is self-consistent on the ground state's structure and magnetic order, without spin–orbit coupling. In our tests against measured gaps, mean errors for s–p semiconductors and wide-gap insulators were: TASK +0.1 and −0.5 eV, mTASK +0.4 and +0.5, LAK −0.2 and −2.4, HLE17 −0.3 and −1.7, and r²SCAN −0.6 and −2.5. All were low for oxides with empty d shells, and TASK averaged −0.7 in oxides and fluorides. VASP gives the levels, and our own scripts find the band edges. Any check in GPAW calls Libxc through a wrapper of our own for LAK and HLE17, and makes some of its PAW files afresh."}, "structure": {"cell": {"a": 4.111}, "sites": [["Yb", "1a", 0, 0, 0], ["B", "6f", 0.2006, 0.5, 0.5]], "relaxed_in": "r²SCAN", "starting_structure": "a calculated one from the Materials Project"}, "values": {"band_gap_in_mTASK_in_eV": null, "excess_of_the_least_direct_gap_over_the_band_gap_in_mTASK_in_eV": null}, "notes_on_the_results": {"notes": ["Band gap in mTASK, by VASP, on the structure that r²SCAN gave: not settled, since the electrons did not reach self-consistency. VASP's last run ended with a residual of 0.484 in the density, where under 0.02 is needed."]}, "run_times": {"this_calculation": ["VASP, mTASK ground state and band-edge search, with its SCF unconverged (7 atoms, 500 k-points): 15 min on 16 vCPUs (AMD EPYC)."]}}